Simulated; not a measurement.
{"formula": "CoPS", "space_group": "P2_13", "property": "elastic stiffness", "method": {"name": "r²SCAN, from the stresses under strains of about 1% with the atoms relaxed, at 0 K", "program": "dft", "known_error": "In our tests of r²SCAN on semiconductors and insulators without moments, the bulk modulus was typically 6% from the measured one (167 crystals), and the shear modulus 4%, mostly too high (57)."}, "notes": ["The constants are the independent ones, in Voigt's notation.", "The first three moduli are a polycrystal's, as Hill's means of Reuss's and Voigt's bounds, and they give the sound speeds and the Debye temperature. The hydrostatic bulk modulus is a single crystal's, in the limit of zero pressure. The minimum conductivity is Cahill's estimate of what vibrations alone would carry in the same solid fully disordered, at high temperature, and isn't the crystal's.", "An elastically stable crystal can still have unstable vibrations.", "The remaining notes are on the crystal's structure and ground state.", "The gap in r²SCAN is typically 20 to 30% too narrow, by our tests."], "structure": {"cell": {"a": 5.405}, "sites": [["Co", "4a", 0.2526, 0.2526, 0.2526], ["P", "4a", 0.8645, 0.8645, 0.8645], ["S", "4a", 0.6348, 0.6348, 0.6348]], "relaxed_in": "r²SCAN", "starting_structure": "a calculated one from the Materials Project"}, "values": {"bulk_modulus_GPa": 159, "shear_modulus_GPa": 139, "young_modulus_GPa": 323, "poisson_ratio": 0.16, "elastically_stable": true, "elastic_constants_GPa": {"C11": 396, "C12": 40.3, "C44": 118}, "density_g_per_cm3": 5.13, "hydrostatic_bulk_modulus_GPa": 159, "bulk_modulus_bounds_GPa": [159, 159], "shear_modulus_bounds_GPa": [137, 142], "universal_anisotropy_index": 0.2, "bulk_over_shear_modulus": 1.14, "young_moduli_along_x_y_z_GPa": [388, 388, 388], "linear_compressibilities_along_x_y_z_per_TPa": [2.1, 2.1, 2.1], "longitudinal_sound_speed_km_per_s": 8.19, "transverse_sound_speed_km_per_s": 5.21, "mean_sound_speed_km_per_s": 5.73, "debye_temperature_K": 723, "minimum_lattice_thermal_conductivity_W_per_m_K": 1.9}, "measured": ["Measured on CoPS (pyrite-type derivative, tetragonal): density 5.08 g/cm³ (298 K, X-ray density).", "Measured on CoPS (pyrite-type derivative): density 5.08 g/cm³ (298 K, tetragonal, X-ray density)."], "ground_state": {"method": "r²SCAN", "program": "dft", "energy_above_hull_meV_per_atom": 16, "magnetic_order": "none"}, "notes_on_the_results": {"notes": ["The remaining notes are on the crystal's structure and ground state.", "The crystal lies 16 meV per atom above another structure of this formula, one built by analogy with a form of FePS, in space group P2_1/c."]}, "run_times": {"this_property": ["r²SCAN relaxation in a fixed cell for the elastic constants, 2 runs (12 atoms, 108 k-points, 4 steps): 8 to 22 s each on 16 vCPUs."]}}